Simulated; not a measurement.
{"formula": "Ba3DyPu2O9", "space_group": "P-3m1", "property": "relaxed structure and formation energy", "method": {"name": "r²SCAN", "program": "our DFT code", "known_error": "On compounds of Pa to Cm in our tests, with or without rVV10, it missed over 50 measured formation enthalpies by 0.07 to 0.08 eV per atom and 147 volumes by 2.2% on average."}, "notes": ["A learned potential took the relaxation's first steps, and DFT finished it. No distortion of lower symmetry was looked for, except any that an order of spins or orbitals brings, so the crystal may be unstable against one.", "The hull is built from a list of measured and predicted phases of these elements, in the same method. Most of those were relaxed by a learned potential and then loosely by DFT, which in a few left the potential's cell as it was.", "The density takes Pu's mass number as 244.", "The states at the Fermi level are averaged over about 0.1 eV.", "A label such as Ba1 counts that element's sites, in the structure's order.", "Our list of phases has no other structure of this formula, so none was compared.", "Dy is calculated as trivalent, with its 4f electrons held in the core, so their moment and levels are left out. Its PAW file is pslibrary's, regenerated with an added f projector that was set by agreement with VASP.", "Holding 4f in the core leaves false steps in formation energy from one lanthanide to the next. In our tests against measurement, and relative to La₂O₃, the sesquioxides in plain r²SCAN are bound too weakly by 0.4 eV for each Pr, 0.25 for Nd and 0.1 for Sm, and too strongly by up to 0.1 for Tb to Er and 0.2 for Tm. Gd's and Lu's, with 4f in the valence, are 0.15 and 0.2 too weak on that scale. The steps are smaller in alloys. The energy above the hull mostly cancels these steps. A frozen 4f shell overstates the lanthanides' contraction.", "A partly filled 5f shell has several states in r²SCAN, and a calculation can end in one that is up to 0.1 eV per atom above the lowest, with another gap and another ranking of the magnetic orders.", "The moments on plutonium are the spins alone, without the orbital moment, which opposes the spin and is usually as large or larger. The real moments on plutonium, and their order, may be quite different, or they may vanish.", "Plutonium has no stable isotope, so this crystal is radioactive.", "r²SCAN can give a metal moments that are too large, or that the real one lacks, and can choose the wrong order."], "structure": {"cell": {"a": 6.17, "c": 7.563}, "sites": [["Ba", "1a", 0, 0, 0], ["Ba", "2d", "1/3", "2/3", 0.3422], ["Dy", "1b", 0, 0, 0.5], ["Pu", "2d", "1/3", "2/3", 0.8327], ["O", "3e", 0.5, 0, 0], ["O", "6i", 0.1703, 0.8297, 0.6699]], "relaxed_in": "r²SCAN", "before_relaxation": {"source": "a calculated one from the Alexandria database", "space_group": "P-3m1", "cell": {"a": 6.207, "c": 7.608}, "sites": [["Ba", "1a", 0, 0, 0], ["Ba", "2d", "1/3", "2/3", 0.3421], ["Dy", "1b", 0, 0, 0.5], ["Pu", "2d", "1/3", "2/3", 0.8339], ["O", "3e", 0.5, 0, 0], ["O", "6i", 0.1705, 0.8295, 0.6708]]}}, "values": {"formation_energy_eV_per_atom": -3.332, "energy_above_hull_meV_per_atom": 23, "band_gap_eV": 0.0, "states_at_fermi_level_per_eV_per_atom": 0.74, "unenhanced_sommerfeld_coefficient_mJ_per_K2_per_mol_of_atoms": 1.76, "density_g_per_cm3": 8.04, "volume_Å3_per_atom": 16.62, "magnetic_order_without_4f_moments": "antiferromagnetic", "kind_of_order_is_decided_in_this_method": true, "net_moment_without_4f_moments_μB_per_formula_unit": 0.0, "dimensions_of_bonding": 3, "is_polar": false, "nearest_neighbours_Å": {"Pu–O": 2.13, "Dy–O": 2.23, "Ba–O": 3.03}, "neighbours": {"Ba1": "12 O (6 at 3.08 and 6 at 3.09 Å) [BaO₁₂ cuboctahedron]", "Ba2": "12 O (3 at 3.03, 6 at 3.09 and 3 at 3.14 Å) [BaO₁₂ cuboctahedron]", "Dy": "6 O at 2.23 Å [DyO₆ octahedron]", "Pu": "6 O (3 at 2.13 and 3 at 2.18 Å) [PuO₆ octahedron]", "O1": "2 Pu at 2.18 Å (180° apart) and 4 Ba (2 at 3.08 and 2 at 3.14 Å)", "O2": "1 Pu at 2.13 Å, 1 Dy at 2.23 Å and 4 Ba (1 at 3.03 and 3 at 3.09 Å)"}, "shortest_distances_of_other_pairs_Å": {"Ba–Pu": 3.71, "Ba–Dy": 3.76}, "lowest_mixture_of_other_formulas": [{"formula": "Ba2DyPuO6", "space_group": "Fm-3m", "share_of_atoms": 0.667, "formation_energy_eV_per_atom": -3.362, "structure_is_by_analogy": true}, {"formula": "BaPuO3", "space_group": "Pnma", "share_of_atoms": 0.333, "formation_energy_eV_per_atom": -3.34, "structure_is_from": "the Materials Project"}], "energy_above_that_mixture_meV_per_atom": 23}, "notes_on_the_results": {"notes": ["Through its 12 O, Ba1 shares faces with 6 Ba, 2 Dy and 6 Pu, and corners with 12 Ba. Through its 12 O, Ba2 shares faces with 6 Ba, 3 Dy and 5 Pu, and corners with 12 Ba. Through its 6 O, Dy shares faces with 8 Ba, and corners with 6 Pu. Through its 6 O, Pu shares faces with 8 Ba, and corners with 3 Dy and 3 Pu (Pu–O–Pu 180°).", "The formation energy is relative to bcc Ba, hcp Dy (taken without spin, though weak 5d moments would lower that metal by about 20 meV per atom in r²SCAN with 4f frozen), distorted δ-Pu (not its usual form, antiferromagnetic in r²SCAN, unlike the real metal) and O₂ molecules.", "Any gap is under 0.05 eV. Its Fermi level lies less than 0.1 eV above a gap of about 0.7 eV, with 2 electrons between them for every 30 atoms, and less than 0.1 eV below a gap of about 0.7 eV, with 2 holes between them for every 30 atoms. r²SCAN puts the filled 5f levels of plutonium too high and the empty ones too low, which can close a gap. Such salts are usually insulators, so the real crystal may well have a gap.", "Its bands and formation energy have no values with spin–orbit coupling, since VASP, which has to add it for this crystal, doesn't find our DFT code's gap, or its lack of one."]}, "run_times": {"relaxation_and_ground_state": ["The learned potential PET-OMat, first guess at the structure, which DFT may not use (15 atoms): 9 s on 4 vCPUs (Intel Xeon).", "Our DFT code, r²SCAN single point, 5 runs (15 atoms, spin-polarised): from 14 s (36 k-points) to 2.5 min (135 k-points, light settings) on 4 vCPUs, summing to 6.1 min.", "Our DFT code, r²SCAN single point, 12 runs (spin-polarised): from 13 s (30 atoms, 72 k-points, light settings) to 3.3 min (30 atoms, 192 k-points) on 16 vCPUs, summing to 12 min.", "Our DFT code, r²SCAN relaxation, 4 runs (spin-polarised): from 41 s (15 atoms, 144 k-points, 6 steps) to 5.3 min (30 atoms, 72 k-points, 7 steps) on 16 vCPUs, summing to 9.4 min.", "Our DFT code, r²SCAN single point with band energies (30 atoms, 192 k-points, bands at 151 k-points, spin-polarised): 3.6 min on 16 vCPUs (AMD EPYC)."]}}